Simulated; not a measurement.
{"formula": "La6FeBr10", "space_group": "P4_1", "property": "Mössbauer parameters", "of": {"nucleus": "57Fe"}, "method": {"name": "r²SCAN+rVV10", "program": "dft", "known_error": "In our tests its isomer shifts missed 37 measured ones by 0.07 mm/s on average, and its splittings were typically a quarter off, but far more in FeSi, FeP and FeSe and where d orbitals are nearly degenerate."}, "notes": ["The parameters are for atoms at rest. Velocities are for the γ ray of 14.41 keV. The splitting has the sign of eQVzz, for the excited level's tabulated quadrupole moment Q of +160 mb (Stone, IAEA, INDC(NDS)-0833, 2021).", "The isomer shift is against α-iron, at room temperature, from the density at the nucleus by a straight line that is fitted to the measured shifts of 37 sites."], "caution": "The crystal's structure or ground state is in some doubt; see the notes after the results.", "values": {"sites": {"Fe": {"isomer_shift_mm_per_s": -0.57, "quadrupole_splitting_mm_per_s": 2.89, "Vzz_1e21_V_per_m2": 17.3, "asymmetry": 0.08, "Vzz_axis": "towards a neighbouring La"}}}, "structure": {"cell": {"a": 8.277, "c": 29.835}, "sites": [["La", "4a", 0.0953, 0.3001, 0], ["La", "4a", 0.1201, 0.3496, 0.8713], ["La", "4a", 0.1965, 0.3922, 0.4856], ["La", "4a", 0.2131, 0.3119, 0.3577], ["La", "4a", 0.2052, 0.7365, 0.9304], ["La", "4a", 0.2353, 0.2983, 0.6618], ["Fe", "4a", 0.0483, 0.5046, 0.43], ["Br", "4a", 0.0044, 0.0265, 0.6318], ["Br", "4a", -0.0021, 0.5256, 0.0776], ["Br", "4a", 0.0401, 0.9047, 0.0059], ["Br", "4a", 0.1393, 0.6173, 0.1863], ["Br", "4a", 0.1407, 0.6765, 0.8233], ["Br", "4a", 0.1512, 0.6672, 0.6879], ["Br", "4a", 0.1887, 0.6507, 0.3161], ["Br", "4a", 0.242, 0.2757, 0.7653], ["Br", "4a", 0.3716, 0.5593, 0.0079], ["Br", "4a", 0.4666, 0.5044, 0.8818]], "relaxed_in": "r²SCAN+rVV10", "starting_structure": "a measured one from the Crystallography Open Database"}, "ground_state": {"method": "r²SCAN+rVV10", "program": "dft", "energy_above_hull_meV_per_atom": 0, "magnetic_order": "none"}, "notes_on_the_results": {"notes": ["By Löwdin's projections, Fe's d orbitals hold 6.93 electrons, and dxy + dx²−y² − (dxz + dyz)/2 − dz² is −0.03, with z along the axis of Vzz. These counts move charge from anions to cations, so they compare only between sites with like neighbours, and to about 0.03 electron. A positive imbalance makes Vzz more positive, but uneven p orbitals, which aren't counted, often outweigh it.", "The remaining notes are on the crystal's structure and ground state.", "Learned potentials relaxed some other structures of this formula and put them higher, and DFT didn't calculate them, so one may still be lower.", "At its size, the gap in r²SCAN+rVV10 is typically 20 to 40% too narrow, by our tests, and can be under half the real one."]}, "run_times": {"this_property": ["r²SCAN+rVV10 single point with electric field gradients (68 atoms, 32 k-points): 4.3 min on 16 vCPUs (Intel Xeon).", "r²SCAN+rVV10 single point (68 atoms, 32 k-points): 7.7 min on 16 vCPUs (Intel Xeon).", "Together these used 3.2 vCPU-hours."]}}